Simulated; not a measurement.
{"material": "amorphous Si₀.₆Ta₀.₄O₁.₈₉N₀.₂₁ on GaN", "family": "amorphous insulators on GaN and silicon carbide", "design": {"channel": "GaN", "host": "Si", "guest": "Ta", "share": 0.4, "nitrogen": 0.1}, "what": "one periodic stack of amorphous Si₀.₆Ta₀.₄O₁.₈₉N₀.₂₁ and GaN(0001), with two interfaces", "formula": "Ga120Ta15H18N129O77Si22", "method": "Quenched from the melt with the learned potential PET-MAD, and partly relaxed in r²SCAN with the channel's inner planes held. The barriers use this stack's line-up, HSE06 edges for the channel, and dielectric-dependent PBE0 edges for the vibrating glass. The channel is two mirrored halves, whose backs are capped with hydrogen and face each other across a gap.", "check_against_measurements": {"summary": "Barriers for holes were compared with 18 photoemission values from three groups, mostly of simple oxides on GaN. A change of insulator within one group's values was 0.63 eV off, against 1.03 eV for predicting no change, but among the metal oxides alone it was hardly better than predicting no change. Barriers for electrons failed the same check (1.6 eV off, no better than no change), and oxynitrides, the interface's own dipole and the other properties are unchecked.", "properties": {"barrier for holes": {"bar": "missed, with an error in a change of 0.63 eV, where 0.5 was allowed and predicting no change gives 1.03", "least_change_taken_as_resolved": "0.65 eV"}}, "failed": {"barrier for electrons": "an error in a change of 1.63 eV, against a bar of 0.50 and 1.60 for predicting no change"}}, "known_limit": "Against 12 measured cases on GaN and SiC, ten of this method's conduction edges were within about 0.8 eV, as often high as low. MgO's was about 3 eV too low, and that of an oxide of Al and Ti 1.5 eV too high. So a change in the barrier for electrons between insulators was no better than predicting none.", "caveats": ["By our own rule, a cell is partly crystallised if its cations' strongest Bragg peak is over half a perfect crystal's. Glassy ones have 0.15 to 0.4 of it, and some lie between.", "The hybrid's gaps of these glasses can miss those of real films by about 2 eV either way. Silica's is 9.9 eV against a measured 8.9 (Afanas'ev and Stesmans, 2000), and MgO's barriers on GaN are 2.3 eV for holes and 0.1 for electrons, against a measured 1.2 and 2.8 (Supardan and colleagues, 2019)."], "against_photoemission": "This very pair wasn't compared. In the check's SiO₂ on GaN, the barrier for holes is within 0.1 eV of the median of 2 series of measurements (whose values span 1.2 eV). Nitrogen moves the valence edge, and this design may miss by another amount.", "quench_ps": 13.8, "partly_crystallised": false, "strongest_bragg_peak_of_the_cations": 0.289, "barriers_ev": {"electrons": 2.09, "holes": 1.051}, "r2scan_gap_at_one_k_point_ev": 1.805, "largest_force_left_ev_angstrom": 0.061, "structure_from_learned_potential": {"lattice_angstrom": [[9.567, 5.524, 0.0], [-9.567, 5.524, 0.0], [0.0, 0.0, 47.405]], "sites_fractional": [["Ga", 0.9959, 0.5035, 0.5956], ["Ga", 0.1677, 0.8356, 0.5871], ["Ga", 0.0216, 0.0114, 0.5947], ["Ga", 0.1702, 0.3385, 0.5934], ["Ga", 0.3356, 0.6646, 0.5884], ["Ga", 0.3143, 0.1577, 0.5929], ["Ga", 0.4979, 0.4999, 0.5879], ["Ga", 0.666, 0.8347, 0.5926], ["Ga", 0.4986, 0.9961, 0.5931], ["Ga", 0.659, 0.3281, 0.5912], ["Ga", 0.8269, 0.6652, 0.5926], ["Ga", 0.8364, 0.1736, 0.593], ["N", 0.1641, 0.6663, 0.5793], ["N", 0.334, 0.0017, 0.5786], ["N", 0.1646, 0.1752, 0.5761], ["N", 0.3308, 0.4974, 0.5763], ["N", 0.5009, 0.835, 0.5768], ["N", 0.4893, 0.3228, 0.5784], ["N", 0.6671, 0.6705, 0.5773], ["N", 0.8427, 0.0041, 0.5821], ["N", 0.6637, 0.1628, 0.5788], ["N", 0.8289, 0.4991, 0.5792], ["N", 0.9983, 0.8334, 0.5799], ["N", 0.0046, 0.3426, 0.5798], ["Ga", 0.1653, 0.6649, 0.5369], ["Ga", 0.3353, 0.0019, 0.5369], ["Ga", 0.1665, 0.1682, 0.5364], ["Ga", 0.332, 0.4981, 0.5361], ["Ga", 0.501, 0.8343, 0.5366], ["Ga", 0.4982, 0.3308, 0.5372], ["Ga", 0.6671, 0.668, 0.5367], ["Ga", 0.8355, 0.0012, 0.5388], ["Ga", 0.6663, 0.1657, 0.5375], ["Ga", 0.8333, 0.4999, 0.5378], ["Ga", 0.9983, 0.8338, 0.5372], ["Ga", 0.0016, 0.335, 0.5383], ["N", 0.0, 0.5, 0.5236], ["N", 0.1667, 0.8333, 0.5236], ["N", 0.0, 0.0, 0.5236], ["N", 0.1667, 0.3333, 0.5236], ["N", 0.3333, 0.6667, 0.5236], ["N", 0.3333, 0.1667, 0.5236], ["N", 0.5, 0.5, 0.5236], ["N", 0.6667, 0.8333, 0.5236], ["N", 0.5, 0.0, 0.5236], ["N", 0.6667, 0.3333, 0.5236], ["N", 0.8333, 0.6667, 0.5236], ["N", 0.8333, 0.1667, 0.5236], ["Ga", 0.0, 0.5, 0.4823], ["Ga", 0.1667, 0.8333, 0.4823], ["Ga", 0.0, 0.0, 0.4823], ["Ga", 0.1667, 0.3333, 0.4823], ["Ga", 0.3333, 0.6667, 0.4823], ["Ga", 0.3333, 0.1667, 0.4823], ["Ga", 0.5, 0.5, 0.4823], ["Ga", 0.6667, 0.8333, 0.4823], ["Ga", 0.5, 0.0, 0.4823], ["Ga", 0.6667, 0.3333, 0.4823], ["Ga", 0.8333, 0.6667, 0.4823], ["Ga", 0.8333, 0.1667, 0.4823], ["N", 0.1667, 0.6667, 0.4688], ["N", 0.3333, 1.0, 0.4688], ["N", 0.1667, 0.1667, 0.4688], ["N", 0.3333, 0.5, 0.4688], ["N", 0.5, 0.8333, 0.4688], ["N", 0.5, 0.3333, 0.4688], ["N", 0.6667, 0.6667, 0.4688], ["N", 0.8333, 1.0, 0.4688], ["N", 0.6667, 0.1667, 0.4688], ["N", 0.8333, 0.5, 0.4688], ["N", 0.0, 0.8333, 0.4688], ["N", 1.0, 0.3333, 0.4688], ["Ga", 0.1667, 0.6667, 0.4275], ["Ga", 0.3333, 1.0, 0.4275], ["Ga", 0.1667, 0.1667, 0.4275], ["Ga", 0.3333, 0.5, 0.4275], ["Ga", 0.5, 0.8333, 0.4275], ["Ga", 0.5, 0.3333, 0.4275], ["Ga", 0.6667, 0.6667, 0.4275], ["Ga", 0.8333, 1.0, 0.4275], ["Ga", 0.6667, 0.1667, 0.4275], ["Ga", 0.8333, 0.5, 0.4275], ["Ga", 0.0, 0.8333, 0.4275], ["Ga", 1.0, 0.3333, 0.4275], ["N", 0.0, 0.5, 0.414], ["N", 0.1667, 0.8333, 0.414], ["N", 0.0, 0.0, 0.414], ["N", 0.1667, 0.3333, 0.414], ["N", 0.3333, 0.6667, 0.414], ["N", 0.3333, 0.1667, 0.414], ["N", 0.5, 0.5, 0.414], ["N", 0.6667, 0.8333, 0.414], ["N", 0.5, 0.0, 0.414], ["N", 0.6667, 0.3333, 0.414], ["N", 0.8333, 0.6667, 0.414], ["N", 0.8333, 0.1667, 0.414], ["Ga", 0.0, 0.5, 0.3727], ["Ga", 0.1667, 0.8333, 0.3727], ["Ga", 0.0, 0.0, 0.3727], ["Ga", 0.1667, 0.3333, 0.3727], ["Ga", 0.3333, 0.6667, 0.3727], ["Ga", 0.3333, 0.1667, 0.3727], ["Ga", 0.5, 0.5, 0.3727], ["Ga", 0.6667, 0.8333, 0.3727], ["Ga", 0.5, 0.0, 0.3727], ["Ga", 0.6667, 0.3333, 0.3727], ["Ga", 0.8333, 0.6667, 0.3727], ["Ga", 0.8333, 0.1667, 0.3727], ["N", 0.1667, 0.6667, 0.3592], ["N", 0.3333, 1.0, 0.3592], ["N", 0.1667, 0.1667, 0.3592], ["N", 0.3333, 0.5, 0.3592], ["N", 0.5, 0.8333, 0.3592], ["N", 0.5, 0.3333, 0.3592], ["N", 0.6667, 0.6667, 0.3592], ["N", 0.8333, 1.0, 0.3592], ["N", 0.6667, 0.1667, 0.3592], ["N", 0.8333, 0.5, 0.3592], ["N", 0.0, 0.8333, 0.3592], ["N", 1.0, 0.3333, 0.3592], ["H", 0.3333, 1.0, 0.3377], ["H", 0.1667, 0.1667, 0.3377], ["H", 0.3333, 0.5, 0.3377], ["H", 0.5, 0.8333, 0.3377], ["H", 0.6667, 0.6667, 0.3377], ["H", 0.6667, 0.1667, 0.3377], ["H", 0.8333, 0.5, 0.3377], ["H", 0.0, 0.8333, 0.3377], ["H", 1.0, 0.3333, 0.3377], ["Ga", 0.9982, 0.5046, 0.0021], ["Ga", 0.1718, 0.8418, 0.9991], ["Ga", 0.0011, 0.002, 0.002], ["Ga", 0.1639, 0.3366, 0.0021], ["Ga", 0.3291, 0.6685, 0.9975], ["Ga", 0.3377, 0.1753, 0.0023], ["Ga", 0.5077, 0.5066, 0.9971], ["Ga", 0.6762, 0.8368, 0.9986], ["Ga", 0.4982, 0.0084, 0.9977], ["Ga", 0.6701, 0.3352, 0.0017], ["Ga", 0.8328, 0.668, 0.0062], ["Ga", 0.8298, 0.1579, 0.9971], ["N", 0.1715, 0.6727, 0.014], ["N", 0.3331, 0.006, 0.0145], ["N", 0.1666, 0.1698, 0.0147], ["N", 0.3365, 0.5056, 0.0113], ["N", 0.5018, 0.8359, 0.009], ["N", 0.5054, 0.3405, 0.014], ["N", 0.6656, 0.6677, 0.0145], ["N", 0.8356, 0.0008, 0.015], ["N", 0.6685, 0.1652, 0.0127], ["N", 0.833, 0.5031, 0.0161], ["N", 0.002, 0.8347, 0.0134], ["N", 0.9923, 0.3323, 0.0128], ["Ga", 0.1683, 0.6679, 0.0548], ["Ga", 0.3337, 0.0007, 0.055], ["Ga", 0.1669, 0.167, 0.0555], ["Ga", 0.3347, 0.5016, 0.0539], ["Ga", 0.5002, 0.834, 0.0531], ["Ga", 0.5012, 0.3349, 0.0548], ["Ga", 0.6649, 0.6665, 0.0554], ["Ga", 0.8333, 0.0005, 0.0551], ["Ga", 0.6673, 0.1656, 0.054], ["Ga", 0.8331, 0.4994, 0.0564], ["Ga", 0.0018, 0.8345, 0.0554], ["Ga", 0.9974, 0.3319, 0.0544], ["N", 0.0, 0.5, 0.0683], ["N", 0.1667, 0.8333, 0.0683], ["N", 0.0, 0.0, 0.0683], ["N", 0.1667, 0.3333, 0.0683], ["N", 0.3333, 0.6667, 0.0683], ["N", 0.3333, 0.1667, 0.0683], ["N", 0.5, 0.5, 0.0683], ["N", 0.6667, 0.8333, 0.0683], ["N", 0.5, 0.0, 0.0683], ["N", 0.6667, 0.3333, 0.0683], ["N", 0.8333, 0.6667, 0.0683], ["N", 0.8333, 0.1667, 0.0683], ["Ga", 0.0, 0.5, 0.1096], ["Ga", 0.1667, 0.8333, 0.1096], ["Ga", 0.0, 0.0, 0.1096], ["Ga", 0.1667, 0.3333, 0.1096], ["Ga", 0.3333, 0.6667, 0.1096], ["Ga", 0.3333, 0.1667, 0.1096], ["Ga", 0.5, 0.5, 0.1096], ["Ga", 0.6667, 0.8333, 0.1096], ["Ga", 0.5, 0.0, 0.1096], ["Ga", 0.6667, 0.3333, 0.1096], ["Ga", 0.8333, 0.6667, 0.1096], ["Ga", 0.8333, 0.1667, 0.1096], ["N", 0.1667, 0.6667, 0.1231], ["N", 0.3333, 1.0, 0.1231], ["N", 0.1667, 0.1667, 0.1231], ["N", 0.3333, 0.5, 0.1231], ["N", 0.5, 0.8333, 0.1231], ["N", 0.5, 0.3333, 0.1231], ["N", 0.6667, 0.6667, 0.1231], ["N", 0.8333, 1.0, 0.1231], ["N", 0.6667, 0.1667, 0.1231], ["N", 0.8333, 0.5, 0.1231], ["N", 0.0, 0.8333, 0.1231], ["N", 1.0, 0.3333, 0.1231], ["Ga", 0.1667, 0.6667, 0.1644], ["Ga", 0.3333, 1.0, 0.1644], ["Ga", 0.1667, 0.1667, 0.1644], ["Ga", 0.3333, 0.5, 0.1644], ["Ga", 0.5, 0.8333, 0.1644], ["Ga", 0.5, 0.3333, 0.1644], ["Ga", 0.6667, 0.6667, 0.1644], ["Ga", 0.8333, 1.0, 0.1644], ["Ga", 0.6667, 0.1667, 0.1644], ["Ga", 0.8333, 0.5, 0.1644], ["Ga", 0.0, 0.8333, 0.1644], ["Ga", 1.0, 0.3333, 0.1644], ["N", 0.0, 0.5, 0.1779], ["N", 0.1667, 0.8333, 0.1779], ["N", 0.0, 0.0, 0.1779], ["N", 0.1667, 0.3333, 0.1779], ["N", 0.3333, 0.6667, 0.1779], ["N", 0.3333, 0.1667, 0.1779], ["N", 0.5, 0.5, 0.1779], ["N", 0.6667, 0.8333, 0.1779], ["N", 0.5, 0.0, 0.1779], ["N", 0.6667, 0.3333, 0.1779], ["N", 0.8333, 0.6667, 0.1779], ["N", 0.8333, 0.1667, 0.1779], ["Ga", 0.0, 0.5, 0.2191], ["Ga", 0.1667, 0.8333, 0.2191], ["Ga", 0.0, 0.0, 0.2191], ["Ga", 0.1667, 0.3333, 0.2191], ["Ga", 0.3333, 0.6667, 0.2191], ["Ga", 0.3333, 0.1667, 0.2191], ["Ga", 0.5, 0.5, 0.2191], ["Ga", 0.6667, 0.8333, 0.2191], ["Ga", 0.5, 0.0, 0.2191], ["Ga", 0.6667, 0.3333, 0.2191], ["Ga", 0.8333, 0.6667, 0.2191], ["Ga", 0.8333, 0.1667, 0.2191], ["N", 0.1667, 0.6667, 0.2327], ["N", 0.3333, 1.0, 0.2327], ["N", 0.1667, 0.1667, 0.2327], ["N", 0.3333, 0.5, 0.2327], ["N", 0.5, 0.8333, 0.2327], ["N", 0.5, 0.3333, 0.2327], ["N", 0.6667, 0.6667, 0.2327], ["N", 0.8333, 1.0, 0.2327], ["N", 0.6667, 0.1667, 0.2327], ["N", 0.8333, 0.5, 0.2327], ["N", 0.0, 0.8333, 0.2327], ["N", 1.0, 0.3333, 0.2327], ["H", 0.3333, 1.0, 0.2542], ["H", 0.1667, 0.1667, 0.2542], ["H", 0.3333, 0.5, 0.2542], ["H", 0.5, 0.8333, 0.2542], ["H", 0.6667, 0.6667, 0.2542], ["H", 0.6667, 0.1667, 0.2542], ["H", 0.8333, 0.5, 0.2542], ["H", 0.0, 0.8333, 0.2542], ["H", 1.0, 0.3333, 0.2542], ["O", 0.5483, 0.7633, 0.7332], ["N", 0.1865, 0.8496, 0.9594], ["O", 0.7625, 0.9983, 0.7011], ["O", 0.6257, 0.8306, 0.6299], ["O", 0.59, 0.6221, 0.8896], ["O", 0.0098, 0.4588, 0.7535], ["Ta", 0.5857, 0.5099, 0.7931], ["Si", 0.8724, 0.312, 0.7568], ["O", 0.4772, 0.8128, 0.7923], ["O", 0.0651, 0.6539, 0.9163], ["O", 0.8226, 0.3976, 0.9127], ["O", 0.8661, 0.8847, 0.6675], ["O", 0.3756, 0.5548, 0.8546], ["O", 0.5031, 0.0651, 0.7841], ["Ta", 0.4569, 0.7921, 0.6476], ["O", 0.4129, 0.5096, 0.7806], ["Si", 0.9073, 0.0049, 0.6909], ["Ta", 0.7972, 0.8421, 0.7528], ["O", 0.4772, 0.5248, 0.7146], ["O", 0.3162, 0.3311, 0.9209], ["O", 0.9867, 0.4313, 0.6801], ["O", 0.9459, 0.0586, 0.8105], ["O", 0.6931, 0.0346, 0.8149], ["Si", 0.0526, 0.6777, 0.8508], ["Ta", 0.4361, 0.1965, 0.8873], ["O", 0.0546, 0.7024, 0.7649], ["O", 0.8319, 0.1404, 0.8623], ["Ta", 0.0043, 0.1803, 0.878], ["Si", 0.5859, 0.6836, 0.7037], ["O", 0.5174, 0.3271, 0.7824], ["O", 0.7774, 0.9911, 0.7666], ["O", 0.0234, 0.1459, 0.6752], ["O", 0.7441, 0.4476, 0.6752], ["Ta", 0.5873, 0.4391, 0.6542], ["O", 0.8625, 0.221, 0.7295], ["O", 0.997, 0.566, 0.9668], ["Ta", 0.531, 0.1914, 0.7525], ["N", 0.5403, 0.5175, 0.9576], ["O", 0.8023, 0.6645, 0.6309], ["Si", 0.424, 0.3615, 0.7084], ["Ta", 0.1829, 0.0904, 0.729], ["O", 0.2652, 0.657, 0.9543], ["N", 0.1185, 0.3671, 0.8738], ["O", 0.6634, 0.629, 0.6747], ["O", 0.8032, 0.0793, 0.9611], ["O", 0.8946, 0.2466, 0.786], ["O", 0.7422, 0.7367, 0.7193], ["O", 0.3127, 0.0723, 0.9194], ["Si", 0.159, 0.9923, 0.8504], ["O", 0.9657, 0.9793, 0.7221], ["O", 0.7192, 0.3582, 0.9653], ["N", 0.9334, 0.8408, 0.7794], ["O", 0.192, 0.3198, 0.6318], ["Ta", 0.6305, 0.0397, 0.8622], ["O", 0.2654, 0.6498, 0.7546], ["Si", 0.1226, 0.6817, 0.9486], ["O", 0.1659, 0.6245, 0.8537], ["Ta", 0.663, 0.6857, 0.9265], ["Ta", 0.1479, 0.2031, 0.9406], ["N", 0.4617, 0.3579, 0.8719], ["O", 0.3453, 0.6382, 0.6261], ["O", 0.5916, 0.9026, 0.8847], ["Ta", 0.4412, 0.6781, 0.7649], ["O", 0.2546, 0.7401, 0.6636], ["O", 0.08, 0.0688, 0.864], ["O", 0.333, 0.2326, 0.9652], ["Si", 0.2348, 0.539, 0.8701], ["O", 0.5825, 0.5456, 0.8315], ["O", 0.756, 0.8256, 0.9649], ["O", 0.9644, 0.721, 0.6745], ["O", 0.4688, 0.9554, 0.8367], ["N", 0.1749, 0.0636, 0.6256], ["N", 0.7839, 0.5904, 0.9254], ["O", 0.7286, 0.3137, 0.7596], ["O", 0.547, 0.3189, 0.9256], ["O", 0.3714, 0.8676, 0.9203], ["O", 0.1956, 0.0639, 0.6904], ["O", 0.1088, 0.6573, 0.7133], ["Si", 0.3355, 0.9665, 0.9405], ["O", 0.4654, 0.0498, 0.9622], ["Si", 0.0428, 0.006, 0.7937], ["O", 0.2715, 0.2838, 0.7243], ["O", 0.5138, 0.7446, 0.6822], ["Si", 0.3748, 0.7241, 0.9251], ["Si", 0.8331, 0.0878, 0.7951], ["O", 0.8415, 0.2339, 0.629], ["Si", 0.5234, 0.9655, 0.8051], ["N", 0.4076, 0.3222, 0.673], ["Si", 0.7172, 0.4141, 0.9348], ["Si", 0.4417, 0.3599, 0.9433], ["Ta", 0.8225, 0.3437, 0.6569], ["Si", 0.8296, 0.7264, 0.6623], ["O", 0.5879, 0.1653, 0.8811], ["O", 0.7199, 0.1908, 0.6813], ["O", 0.9166, 0.5837, 0.8708], ["Ta", 0.0722, 0.6298, 0.6734], ["O", 0.3197, 0.0753, 0.8591], ["O", 0.5164, 0.734, 0.9351], ["O", 0.9811, 0.5329, 0.6342], ["O", 0.0017, 0.6747, 0.8185], ["O", 0.1439, 0.9938, 0.8163], ["O", 0.6521, 0.3325, 0.6304], ["O", 0.1319, 0.3251, 0.9636], ["Si", 0.8579, 0.983, 0.945], ["Si", 0.1095, 0.6189, 0.7456], ["O", 0.588, 0.0848, 0.7284], ["O", 0.0152, 0.0226, 0.9622], ["Si", 0.9038, 0.5664, 0.9047], ["O", 0.2942, 0.6152, 0.9005], ["N", 0.9854, 0.1337, 0.9182], ["Ta", 0.1982, 0.1876, 0.6561], ["O", 0.8047, 0.8736, 0.9175], ["O", 0.3249, 0.066, 0.7438], ["O", 0.5128, 0.4894, 0.6253], ["O", 0.6497, 0.7027, 0.7757], ["O", 0.5235, 0.3147, 0.7244], ["Si", 0.4984, 0.5184, 0.8627], ["O", 0.7804, 0.5671, 0.7869], ["Si", 0.7272, 0.1201, 0.7103], ["O", 0.1171, 0.105, 0.7675], ["O", 0.1049, 0.8357, 0.8614], ["O", 0.4643, 0.9525, 0.6308], ["Si", 0.9431, 0.6919, 0.7884]]}, "structure_after_r2scan": {"lattice_angstrom": [[9.567, 5.524, 0.0], [-9.567, 5.524, 0.0], [0.0, 0.0, 47.405]], "sites_fractional": [["Ga", 0.9966, 0.5015, 0.5953], ["Ga", 0.1688, 0.8356, 0.588], ["Ga", 0.0216, 0.0089, 0.5944], ["Ga", 0.1708, 0.3353, 0.5937], ["Ga", 0.3362, 0.6631, 0.5885], ["Ga", 0.3158, 0.1563, 0.5929], ["Ga", 0.4991, 0.4985, 0.5886], ["Ga", 0.6666, 0.8331, 0.5925], ["Ga", 0.4991, 0.9942, 0.5931], ["Ga", 0.6599, 0.3265, 0.5911], ["Ga", 0.8287, 0.6642, 0.5921], ["Ga", 0.8366, 0.1707, 0.5924], ["N", 0.165, 0.6659, 0.5795], ["N", 0.3351, 0.0005, 0.5785], ["N", 0.1656, 0.1731, 0.5761], ["N", 0.3319, 0.4954, 0.5766], ["N", 0.5013, 0.8332, 0.5767], ["N", 0.4908, 0.3222, 0.5783], ["N", 0.6674, 0.6685, 0.5774], ["N", 0.8428, 0.0021, 0.5817], ["N", 0.6643, 0.1613, 0.5786], ["N", 0.8299, 0.4975, 0.5791], ["N", 0.9996, 0.8324, 0.5794], ["N", 0.0057, 0.3408, 0.5797], ["Ga", 0.1655, 0.6652, 0.5372], ["Ga", 0.3353, 0.0017, 0.537], ["Ga", 0.1666, 0.1682, 0.5364], ["Ga", 0.3322, 0.4978, 0.5364], ["Ga", 0.501, 0.8342, 0.5366], ["Ga", 0.4982, 0.3307, 0.5373], ["Ga", 0.667, 0.6677, 0.5368], ["Ga", 0.8354, 0.0007, 0.5387], ["Ga", 0.6661, 0.1655, 0.5375], ["Ga", 0.8333, 0.4996, 0.5378], ["Ga", 0.9987, 0.8337, 0.5372], ["Ga", 0.002, 0.335, 0.5383], ["N", 0.0, 0.5, 0.5236], ["N", 0.1667, 0.8333, 0.5236], ["N", 0.0, 0.0, 0.5236], ["N", 0.1667, 0.3333, 0.5236], ["N", 0.3333, 0.6667, 0.5236], ["N", 0.3333, 0.1667, 0.5236], ["N", 0.5, 0.5, 0.5236], ["N", 0.6667, 0.8333, 0.5236], ["N", 0.5, 0.0, 0.5236], ["N", 0.6667, 0.3333, 0.5236], ["N", 0.8333, 0.6667, 0.5236], ["N", 0.8333, 0.1667, 0.5236], ["Ga", 0.0, 0.5, 0.4823], ["Ga", 0.1667, 0.8333, 0.4823], ["Ga", 0.0, 0.0, 0.4823], ["Ga", 0.1667, 0.3333, 0.4823], ["Ga", 0.3333, 0.6667, 0.4823], ["Ga", 0.3333, 0.1667, 0.4823], ["Ga", 0.5, 0.5, 0.4823], ["Ga", 0.6667, 0.8333, 0.4823], ["Ga", 0.5, 0.0, 0.4823], ["Ga", 0.6667, 0.3333, 0.4823], ["Ga", 0.8333, 0.6667, 0.4823], ["Ga", 0.8333, 0.1667, 0.4823], ["N", 0.1667, 0.6667, 0.4688], ["N", 0.3333, 1.0, 0.4688], ["N", 0.1667, 0.1667, 0.4688], ["N", 0.3333, 0.5, 0.4688], ["N", 0.5, 0.8333, 0.4688], ["N", 0.5, 0.3333, 0.4688], ["N", 0.6667, 0.6667, 0.4688], ["N", 0.8333, 1.0, 0.4688], ["N", 0.6667, 0.1667, 0.4688], ["N", 0.8333, 0.5, 0.4688], ["N", 0.0, 0.8333, 0.4688], ["N", 1.0, 0.3333, 0.4688], ["Ga", 0.1667, 0.6667, 0.4275], ["Ga", 0.3333, 1.0, 0.4275], ["Ga", 0.1667, 0.1667, 0.4275], ["Ga", 0.3333, 0.5, 0.4275], ["Ga", 0.5, 0.8333, 0.4275], ["Ga", 0.5, 0.3333, 0.4275], ["Ga", 0.6667, 0.6667, 0.4275], ["Ga", 0.8333, 1.0, 0.4275], ["Ga", 0.6667, 0.1667, 0.4275], ["Ga", 0.8333, 0.5, 0.4275], ["Ga", 0.0, 0.8333, 0.4275], ["Ga", 1.0, 0.3333, 0.4275], ["N", 0.0, 0.5, 0.414], ["N", 0.1667, 0.8333, 0.414], ["N", 0.0, 0.0, 0.414], ["N", 0.1667, 0.3333, 0.414], ["N", 0.3333, 0.6667, 0.414], ["N", 0.3333, 0.1667, 0.414], ["N", 0.5, 0.5, 0.414], ["N", 0.6667, 0.8333, 0.414], ["N", 0.5, 0.0, 0.414], ["N", 0.6667, 0.3333, 0.414], ["N", 0.8333, 0.6667, 0.414], ["N", 0.8333, 0.1667, 0.414], ["Ga", 0.0, 0.5, 0.3727], ["Ga", 0.1667, 0.8333, 0.3727], ["Ga", 0.0, 0.0, 0.3727], ["Ga", 0.1667, 0.3333, 0.3727], ["Ga", 0.3333, 0.6667, 0.3727], ["Ga", 0.3333, 0.1667, 0.3727], ["Ga", 0.5, 0.5, 0.3727], ["Ga", 0.6667, 0.8333, 0.3727], ["Ga", 0.5, 0.0, 0.3727], ["Ga", 0.6667, 0.3333, 0.3727], ["Ga", 0.8333, 0.6667, 0.3727], ["Ga", 0.8333, 0.1667, 0.3727], ["N", 0.1667, 0.6667, 0.3592], ["N", 0.3333, 1.0, 0.3592], ["N", 0.1667, 0.1667, 0.3592], ["N", 0.3333, 0.5, 0.3592], ["N", 0.5, 0.8333, 0.3592], ["N", 0.5, 0.3333, 0.3592], ["N", 0.6667, 0.6667, 0.3592], ["N", 0.8333, 1.0, 0.3592], ["N", 0.6667, 0.1667, 0.3592], ["N", 0.8333, 0.5, 0.3592], ["N", 0.0, 0.8333, 0.3592], ["N", 1.0, 0.3333, 0.3592], ["H", 0.3333, 1.0, 0.3377], ["H", 0.1667, 0.1667, 0.3377], ["H", 0.3333, 0.5, 0.3377], ["H", 0.5, 0.8333, 0.3377], ["H", 0.6667, 0.6667, 0.3377], ["H", 0.6667, 0.1667, 0.3377], ["H", 0.8333, 0.5, 0.3377], ["H", 0.0, 0.8333, 0.3377], ["H", 1.0, 0.3333, 0.3377], ["Ga", 0.9967, 0.5029, 0.002], ["Ga", 0.1718, 0.8395, 0.9988], ["Ga", 0.0013, 0.001, 0.0019], ["Ga", 0.1629, 0.3355, 0.0018], ["Ga", 0.328, 0.6661, 0.9975], ["Ga", 0.3365, 0.1733, 0.0024], ["Ga", 0.5067, 0.504, 0.9969], ["Ga", 0.6764, 0.8352, 0.9984], ["Ga", 0.498, 0.006, 0.9975], ["Ga", 0.6697, 0.3336, 0.0018], ["Ga", 0.8322, 0.6676, 0.0049], ["Ga", 0.828, 0.1554, 0.9967], ["N", 0.1707, 0.6708, 0.014], ["N", 0.3332, 0.0046, 0.0142], ["N", 0.1664, 0.1695, 0.0146], ["N", 0.3357, 0.5036, 0.0113], ["N", 0.5016, 0.834, 0.009], ["N", 0.5046, 0.3385, 0.014], ["N", 0.6647, 0.6659, 0.0143], ["N", 0.8357, 0.9994, 0.0149], ["N", 0.6676, 0.1631, 0.0128], ["N", 0.832, 0.5027, 0.0158], ["N", 0.0022, 0.8337, 0.0132], ["N", 0.9915, 0.3306, 0.0126], ["Ga", 0.1682, 0.6678, 0.0547], ["Ga", 0.3336, 0.0004, 0.0548], ["Ga", 0.1667, 0.167, 0.0554], ["Ga", 0.3346, 0.5015, 0.0537], ["Ga", 0.5001, 0.8336, 0.0529], ["Ga", 0.5011, 0.3349, 0.0547], ["Ga", 0.665, 0.6663, 0.0551], ["Ga", 0.8333, 0.0003, 0.055], ["Ga", 0.6671, 0.1652, 0.054], ["Ga", 0.833, 0.4998, 0.0562], ["Ga", 0.0015, 0.8341, 0.0551], ["Ga", 0.9973, 0.3317, 0.0542], ["N", 0.0, 0.5, 0.0683], ["N", 0.1667, 0.8333, 0.0683], ["N", 0.0, 0.0, 0.0683], ["N", 0.1667, 0.3333, 0.0683], ["N", 0.3333, 0.6667, 0.0683], ["N", 0.3333, 0.1667, 0.0683], ["N", 0.5, 0.5, 0.0683], ["N", 0.6667, 0.8333, 0.0683], ["N", 0.5, 0.0, 0.0683], ["N", 0.6667, 0.3333, 0.0683], ["N", 0.8333, 0.6667, 0.0683], ["N", 0.8333, 0.1667, 0.0683], ["Ga", 0.0, 0.5, 0.1096], ["Ga", 0.1667, 0.8333, 0.1096], ["Ga", 0.0, 0.0, 0.1096], ["Ga", 0.1667, 0.3333, 0.1096], ["Ga", 0.3333, 0.6667, 0.1096], ["Ga", 0.3333, 0.1667, 0.1096], ["Ga", 0.5, 0.5, 0.1096], ["Ga", 0.6667, 0.8333, 0.1096], ["Ga", 0.5, 0.0, 0.1096], ["Ga", 0.6667, 0.3333, 0.1096], ["Ga", 0.8333, 0.6667, 0.1096], ["Ga", 0.8333, 0.1667, 0.1096], ["N", 0.1667, 0.6667, 0.1231], ["N", 0.3333, 1.0, 0.1231], ["N", 0.1667, 0.1667, 0.1231], ["N", 0.3333, 0.5, 0.1231], ["N", 0.5, 0.8333, 0.1231], ["N", 0.5, 0.3333, 0.1231], ["N", 0.6667, 0.6667, 0.1231], ["N", 0.8333, 1.0, 0.1231], ["N", 0.6667, 0.1667, 0.1231], ["N", 0.8333, 0.5, 0.1231], ["N", 0.0, 0.8333, 0.1231], ["N", 1.0, 0.3333, 0.1231], ["Ga", 0.1667, 0.6667, 0.1644], ["Ga", 0.3333, 1.0, 0.1644], ["Ga", 0.1667, 0.1667, 0.1644], ["Ga", 0.3333, 0.5, 0.1644], ["Ga", 0.5, 0.8333, 0.1644], ["Ga", 0.5, 0.3333, 0.1644], ["Ga", 0.6667, 0.6667, 0.1644], ["Ga", 0.8333, 1.0, 0.1644], ["Ga", 0.6667, 0.1667, 0.1644], ["Ga", 0.8333, 0.5, 0.1644], ["Ga", 0.0, 0.8333, 0.1644], ["Ga", 1.0, 0.3333, 0.1644], ["N", 0.0, 0.5, 0.1779], ["N", 0.1667, 0.8333, 0.1779], ["N", 0.0, 0.0, 0.1779], ["N", 0.1667, 0.3333, 0.1779], ["N", 0.3333, 0.6667, 0.1779], ["N", 0.3333, 0.1667, 0.1779], ["N", 0.5, 0.5, 0.1779], ["N", 0.6667, 0.8333, 0.1779], ["N", 0.5, 0.0, 0.1779], ["N", 0.6667, 0.3333, 0.1779], ["N", 0.8333, 0.6667, 0.1779], ["N", 0.8333, 0.1667, 0.1779], ["Ga", 0.0, 0.5, 0.2191], ["Ga", 0.1667, 0.8333, 0.2191], ["Ga", 0.0, 0.0, 0.2191], ["Ga", 0.1667, 0.3333, 0.2191], ["Ga", 0.3333, 0.6667, 0.2191], ["Ga", 0.3333, 0.1667, 0.2191], ["Ga", 0.5, 0.5, 0.2191], ["Ga", 0.6667, 0.8333, 0.2191], ["Ga", 0.5, 0.0, 0.2191], ["Ga", 0.6667, 0.3333, 0.2191], ["Ga", 0.8333, 0.6667, 0.2191], ["Ga", 0.8333, 0.1667, 0.2191], ["N", 0.1667, 0.6667, 0.2327], ["N", 0.3333, 1.0, 0.2327], ["N", 0.1667, 0.1667, 0.2327], ["N", 0.3333, 0.5, 0.2327], ["N", 0.5, 0.8333, 0.2327], ["N", 0.5, 0.3333, 0.2327], ["N", 0.6667, 0.6667, 0.2327], ["N", 0.8333, 1.0, 0.2327], ["N", 0.6667, 0.1667, 0.2327], ["N", 0.8333, 0.5, 0.2327], ["N", 0.0, 0.8333, 0.2327], ["N", 1.0, 0.3333, 0.2327], ["H", 0.3333, 1.0, 0.2542], ["H", 0.1667, 0.1667, 0.2542], ["H", 0.3333, 0.5, 0.2542], ["H", 0.5, 0.8333, 0.2542], ["H", 0.6667, 0.6667, 0.2542], ["H", 0.6667, 0.1667, 0.2542], ["H", 0.8333, 0.5, 0.2542], ["H", 0.0, 0.8333, 0.2542], ["H", 1.0, 0.3333, 0.2542], ["O", 0.5472, 0.7529, 0.7325], ["N", 0.187, 0.8439, 0.9591], ["O", 0.7617, 0.9864, 0.7007], ["O", 0.6268, 0.8265, 0.6297], ["O", 0.591, 0.6145, 0.8895], ["O", 0.0174, 0.4414, 0.753], ["Ta", 0.5857, 0.498, 0.7935], ["Si", 0.8754, 0.2987, 0.7566], ["O", 0.48, 0.8016, 0.7919], ["O", 0.0644, 0.6469, 0.9162], ["O", 0.8238, 0.3908, 0.9133], ["O", 0.8686, 0.876, 0.6678], ["O", 0.3721, 0.538, 0.8554], ["O", 0.5089, 0.0553, 0.7833], ["Ta", 0.4585, 0.7877, 0.6478], ["O", 0.4139, 0.4969, 0.7805], ["Si", 0.9085, 0.9958, 0.6911], ["Ta", 0.8033, 0.8309, 0.7526], ["O", 0.4766, 0.5153, 0.7141], ["O", 0.3174, 0.3224, 0.9204], ["O", 0.9894, 0.4207, 0.6796], ["O", 0.9469, 0.0459, 0.8108], ["O", 0.6925, 0.0194, 0.815], ["Si", 0.0533, 0.6615, 0.8513], ["Ta", 0.4409, 0.1885, 0.8873], ["O", 0.0507, 0.6817, 0.7652], ["O", 0.8284, 0.1229, 0.8622], ["Ta", 0.9987, 0.1588, 0.878], ["Si", 0.5861, 0.6751, 0.7039], ["O", 0.5203, 0.3156, 0.782], ["O", 0.7781, 0.9752, 0.7669], ["O", 0.0235, 0.1374, 0.6754], ["O", 0.748, 0.4399, 0.6745], ["Ta", 0.5875, 0.4285, 0.6547], ["O", 0.8641, 0.2064, 0.7294], ["O", 0.994, 0.562, 0.9667], ["Ta", 0.5357, 0.1846, 0.7525], ["N", 0.5405, 0.509, 0.9575], ["O", 0.8107, 0.6665, 0.6302], ["Si", 0.4244, 0.3519, 0.7088], ["Ta", 0.1854, 0.0808, 0.7294], ["O", 0.2617, 0.648, 0.9546], ["N", 0.1184, 0.3447, 0.8745], ["O", 0.667, 0.6188, 0.6744], ["O", 0.8007, 0.0723, 0.9611], ["O", 0.892, 0.2308, 0.7859], ["O", 0.7419, 0.7246, 0.7192], ["O", 0.3156, 0.0623, 0.919], ["Si", 0.1597, 0.9764, 0.8512], ["O", 0.9659, 0.9691, 0.7222], ["O", 0.7184, 0.3498, 0.9654], ["N", 0.9341, 0.8257, 0.7801], ["O", 0.1921, 0.3112, 0.632], ["Ta", 0.6267, 0.0244, 0.8618], ["O", 0.2686, 0.6395, 0.7544], ["Si", 0.121, 0.6755, 0.9485], ["O", 0.1586, 0.5989, 0.8543], ["Ta", 0.6627, 0.679, 0.9262], ["Ta", 0.1473, 0.202, 0.9403], ["N", 0.4711, 0.3509, 0.8718], ["O", 0.3482, 0.6351, 0.626], ["O", 0.5833, 0.8842, 0.8838], ["Ta", 0.444, 0.6663, 0.7647], ["O", 0.2555, 0.7321, 0.664], ["O", 0.0705, 0.0408, 0.8655], ["O", 0.3307, 0.2242, 0.9649], ["Si", 0.2309, 0.5183, 0.871], ["O", 0.583, 0.5401, 0.8316], ["O", 0.7583, 0.8207, 0.9651], ["O", 0.9659, 0.7113, 0.6746], ["O", 0.4662, 0.9452, 0.8359], ["N", 0.1769, 0.0576, 0.6253], ["N", 0.782, 0.5821, 0.9251], ["O", 0.7342, 0.3065, 0.7584], ["O", 0.5471, 0.3103, 0.9258], ["O", 0.3667, 0.8526, 0.9199], ["O", 0.1953, 0.0556, 0.6905], ["O", 0.108, 0.6435, 0.7137], ["Si", 0.3361, 0.9563, 0.9401], ["O", 0.4675, 0.0383, 0.9613], ["Si", 0.0431, 0.9912, 0.7944], ["O", 0.2724, 0.274, 0.7247], ["O", 0.5174, 0.735, 0.6815], ["Si", 0.3699, 0.7093, 0.9253], ["Si", 0.8326, 0.0727, 0.7953], ["O", 0.8421, 0.2237, 0.6287], ["Si", 0.5245, 0.9541, 0.8047], ["N", 0.4063, 0.3123, 0.6731], ["Si", 0.717, 0.4069, 0.935], ["Si", 0.4415, 0.3509, 0.9433], ["Ta", 0.8252, 0.334, 0.6567], ["Si", 0.8323, 0.7182, 0.6622], ["O", 0.5897, 0.1544, 0.8806], ["O", 0.7237, 0.1813, 0.6811], ["O", 0.9144, 0.5743, 0.8709], ["Ta", 0.0734, 0.6201, 0.6738], ["O", 0.3203, 0.0712, 0.8592], ["O", 0.5128, 0.7219, 0.9354], ["O", 0.9819, 0.525, 0.634], ["O", 0.0043, 0.6605, 0.8189], ["O", 0.1426, 0.9782, 0.8172], ["O", 0.6513, 0.3231, 0.6302], ["O", 0.1339, 0.3262, 0.9631], ["Si", 0.859, 0.9789, 0.9448], ["Si", 0.111, 0.6035, 0.746], ["O", 0.5889, 0.0757, 0.7277], ["O", 0.0175, 0.0211, 0.9621], ["Si", 0.9029, 0.5587, 0.9049], ["O", 0.2869, 0.5952, 0.9015], ["N", 0.9808, 0.1245, 0.9189], ["Ta", 0.1981, 0.1783, 0.6564], ["O", 0.8032, 0.8664, 0.9174], ["O", 0.3294, 0.0586, 0.7432], ["O", 0.5159, 0.4816, 0.6258], ["O", 0.6509, 0.6866, 0.7741], ["O", 0.5272, 0.3079, 0.7241], ["Si", 0.4999, 0.5086, 0.8628], ["O", 0.7805, 0.553, 0.7877], ["Si", 0.7282, 0.1093, 0.7102], ["O", 0.1168, 0.0889, 0.7679], ["O", 0.1173, 0.8215, 0.8616], ["O", 0.4636, 0.9464, 0.6306], ["Si", 0.9431, 0.6763, 0.789]]}, "definitions": "The barrier for holes is the channel's valence edge less the insulator's, and that for electrons is the insulator's conduction edge less the channel's. By our own rule, the glass's valence edge passes over one filled level for every 20 anions, which in oxides usually puts it 0.2 to 0.7 eV under the highest, and with nitrogen can put it further. Its conduction edge passes over up to as many empty levels that are spread over fewer than ten atoms.", "run_times": ["r²SCAN and HSE06 on the channel's crystal (4 atoms): 11 s on 16 vCPUs (Intel Xeon).", "melt, quench and vibrations of the glass with PET-MAD, 6 runs (108 atoms): 1,920 to 2,164 s each on 4 vCPUs (AMD EPYC).", "r²SCAN relaxation of the glass in the DFT code, 6 runs (108 atoms): 183 to 544 s each on 16 vCPUs (AMD EPYC, Intel Xeon).", "levels of the glass in the DFT code, once with HSE06 and twice with dielectric-dependent PBE0, 6 runs (108 atoms): 189 to 518 s each on 16 vCPUs (AMD EPYC, Intel Xeon).", "melt and quench of the insulator on the channel with PET-MAD, 10 runs (291 atoms): 767 to 2,018 s each on 16 vCPUs (AMD EPYC, Intel Xeon).", "r²SCAN relaxation of the stack in the DFT code, 10 runs (381 atoms): 426 to 1,284 s each on 16 vCPUs (AMD EPYC, Intel Xeon)."]}